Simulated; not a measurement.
{"formula": "La4CoSn8", "space_group": "Pmm2", "property": "magnetic ground state among collinear orders", "method": {"name": "r²SCAN", "program": "dft", "known_error": "On metals of V to Ni other than oxides and halides in our tests, it told rightly whether a magnet has a net moment or is an antiferromagnet in 82 of 96, made strong magnets' net moments 14% too large on average, and gave moments to 13 of 22 that have no magnetic order. Its competing phases and elements may have used any of our builds. Put on one zero, their energies agreed within 0.13 meV per atom in nine of ten, but about one magnetic run in fifty ended in another state."}, "notes": ["The moments are spins alone, and a site's is that within a sphere whose radius is about 0.4 of its atom's shortest bond.", "The values with spin–orbit coupling rest on a further run, with no atom moved and the spins started along c. All the others leave it out.", "r²SCAN puts the magnetic metals Cr, Fe and Co too low in energy beside many of their compounds, so one that has been made can seem unstable, most of all where that element is among its competing phases.", "Plain r²SCAN's moments in the antiferromagnetic metals that we tested were about right where the measured ones are large, but 1 to 2 μB too high where those are about 2 μB or less. Plain r²SCAN also gives moments, small or large, to many metals that have no magnetic order."], "caution": "Some of these results are doubtful; see the notes after them.", "values": {"magnetic_order": "antiferromagnetic", "kind_of_order_is_decided_in_this_method": true, "net_moment_μB_per_formula_unit": 0.0, "site_moments_μB": {"Co": [1.35, -1.35]}, "with_spin_orbit": {"sizes_of_spin_moments_μB": {"Co": 1.35}}, "without_it_on_the_same_k_points": {"sizes_of_spin_moments_μB": {"Co": 1.35}}, "list_of_orders": [{"order": "spins opposed in all of the Co–Co pairs at 4.49 Å, none at 4.57 Å and all at 17.93 Å", "energy_meV_per_magnetic_atom": -33}, {"order": "the ground state's order (spins opposed in none of the Co–Co pairs at 4.49 Å, all at 4.57 Å and none at 17.93 Å)", "energy_meV_per_magnetic_atom": -32}, {"order": "spins opposed in none of the Co–Co pairs at 4.49 Å, all at 4.57 Å and all at 17.93 Å", "energy_meV_per_magnetic_atom": -29}, {"order": "spins opposed in all of the Co–Co pairs at 4.49 Å, none at 4.57 Å and none at 17.93 Å", "energy_meV_per_magnetic_atom": -25}, {"order": "parallel spins", "energy_meV_per_magnetic_atom": 0}]}, "structure": {"cell": {"a": 4.483, "b": 4.557, "c": 18.041}, "sites": [["La", "1a", 0, 0, 0], ["La", "1b", 0, 0.5, 0.4997], ["La", "1c", 0.5, 0, 0.2099], ["La", "1d", 0.5, 0.5, 0.7105], ["Co", "1a", 0, 0, 0.794], ["Sn", "1a", 0, 0, 0.3579], ["Sn", "1a", 0, 0, 0.6523], ["Sn", "1b", 0, 0.5, 0.1584], ["Sn", "1b", 0, 0.5, 0.8618], ["Sn", "1c", 0.5, 0, 0.5496], ["Sn", "1c", 0.5, 0, 0.8608], ["Sn", "1d", 0.5, 0.5, 0.0539], ["Sn", "1d", 0.5, 0.5, 0.352]], "relaxed_in": "r²SCAN", "starting_structure": "a calculated one from the Alexandria database"}, "ground_state": {"method": "r²SCAN", "program": "dft", "energy_above_hull_meV_per_atom": 17}, "notes_on_the_results": {"notes": ["By their coarse meshes of k-points, the list's energies can be several meV off.", "Spins are parallel out to 4.48 Å, and opposed in all of the Co–Co pairs at 4.56 Å and in all at 6.39 Å. The spins form alternating (010) layers, 4.6 Å apart.", "This is the lowest state found from nine collinear starts. The list's distances and energies, per Co, are from rougher runs with fewer k-points, on the structure relaxed from parallel spins. With the two compared states relaxed and with the full k-points, this state lies 53 meV per Co below parallel spins. The order that is lowest in the list ends 3.3 meV per Co above this one. The list leaves out further states, from −2.7 up."]}}